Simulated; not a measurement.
{"formula": "Mn3O4", "space_group": "I4_1/a", "property": "band gap", "method": {"name": "HSE06, without phonons or spin–orbit coupling", "program": "dft", "known_error": "In our tests on 44 magnetic insulators of 3d metals, HSE06 missed the measured gap, mostly an edge of absorption, by 0.7 eV on average, and was usually too wide."}, "notes": ["Whether the gap is direct is judged in the zone of the magnetic cell, which is twice as large as the crystal's primitive cell and folds its bands.", "Excitations within a partly filled d shell can absorb light far below this gap.", "The remaining notes are on the crystal's structure and ground state.", "r²SCAN+U can choose the wrong magnetic order, or give one to a crystal that really has none."], "caution": "The crystal's structure or ground state is in some doubt; see the notes after the results.", "values": {"band_gap_eV": 2.87, "gap_type": "indirect", "least_direct_gap_eV": 2.99, "sizes_of_the_largest_moments_within_atomic_spheres_μB": {"Mn": 4.07}}, "measured": ["Measured on Mn3O4 (hausmannite, I41/amd): ordered moment 3.78 μB (for Mn, 29 K, tetrahedral A site).", "Measured on Mn3O4 (hausmannite, I41/amd): ordered moment 4.34 μB (for Mn, 4.7 K, tetrahedral A site).", "Measured on Mn3O4 (I41/amd): ordered moment 4.2 μB (give or take 0.1, for Mn²⁺ on the tetrahedral site, the largest, at 10 K, by neutron diffraction, on a powder of the natural mineral)."], "structure": {"origin_choice": 2, "cell": {"a": 6.148, "c": 8.298}, "sites": [["Mn", "4a", 0, 0.25, 0.125], ["Mn", "8d", 0, 0, 0.5], ["O", "16f", 0.0338, 0.0192, 0.7317]], "relaxed_in": "r²SCAN+U (U = 1.7 eV on Mn)", "starting_structure": "a guess, made by putting other elements into another crystal's structure, and relaxing or resizing it with learned potentials"}, "ground_state": {"method": "r²SCAN+U", "program": "dft", "energy_above_hull_meV_per_atom": 13, "band_gap_eV": 1.52, "magnetic_order": "antiferromagnetic"}, "notes_on_the_results": {"notes": ["The remaining notes are on the crystal's structure and ground state.", "The crystal lies 13 meV per atom above another structure of this formula, a measured one (COD 9001963) in space group I4_1/amd.", "In its magnetic order, a distortion shifts atoms by up to 0.01 Å, which is averaged out in the structure that is given."]}, "run_times": {"this_property": ["HSE06 single point with band energies (28 atoms, 24 k-points, bands at 7 k-points, spin-polarised): 96 s on 16 vCPUs (AMD EPYC)."]}}